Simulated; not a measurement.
{"material": "amorphous SiO₂/largely crystalline HfO₂ with an oxide layer of 50% Ge and 50% Ti", "family": "dipole layers between amorphous silica and largely crystalline hafnia", "design": {"dopant": "Ge", "codopant": "Ti", "share": 50}, "added_cations_1e14_per_cm2": {"Ge": 3.63, "Ti": 3.63}, "method": "Learned potentials made this structure. NEP89 quenched the two films, and PET-MAD relaxed them, and then, with every mass set to 25 u, melted the middle of the stack at 5000 K, held it at 3200 K for 4.5 ps, cooled it to 1400 K in 9 ps and then to 100 K, and relaxed it. r²SCAN at 500 eV (PAW, Γ point, dipole correction) then relaxed it for up to 12 steps, towards 0.12 eV/Å. Atoms tagged 0 stayed where the potentials put them, and those tagged 2 moved as one body. The undoped stacks' and crystalline oxides' values were calculated beforehand in the DFT code, with the same PAW files. A threshold shift is the vacuum step of a blank, which is the same stack with a layer of HfO₂, less this stack's.", "check_against_measurements": "This method missed its check: for six elements, differences between mean shifts were 0.32 V off, where 0.25 was allowed and predicting no change gives 0.44. That supports a large change's direction, and not its size. The other quantities are unchecked. No measured shift was compared for Ge. Measured with Ti alone, in other stacks: about +0.25 V for 1 nm of its oxide (Maeng et al., Applied Physics Letters 96, 082905, 2010).", "limits": "There is no silicon channel, gate metal or fixed charge, and the layer was put at the interface by hand. The potentials have no explicit long-range electrostatics. PET-MAD's energies favour large dipoles more than r²SCAN's do, so it probably exaggerates differences between layers. The slab's free faces can set its gap. The melt's height is fixed by an assumed volume for each oxide, which the added thickness mostly repeats.", "note": "This is one small glass. Its step scatters from glass to glass by 0.6 to 1.2 V, depending on the layer, so only the mean of many is a prediction. A state's shares are as the DFT code divides it among the atoms, and another division would give other shares.", "zero_of_the_shifts": "The blank only adds HfO₂ to HfO₂, which should shift nothing, yet its vacuum step lies 0.26 ± 0.05 V from that of the stack with no layer, for an unknown cause. So the zero of these shifts is unsure by about that much, and those from the blank were mostly more negative than the measured ones. This layer's mean shift is negative from the blank and positive from the stack with no layer, so the calculation doesn't show which way it moves a threshold.", "threshold_shift_of_all_cells_V": {"mean": -0.12, "standard_error": 0.07, "cells": 124, "mean_from_the_stack_with_no_layer": 0.134}, "r2SCAN": {"vacuum_step_hafnia_less_silica_eV": -1.082, "slab_gap_eV": 3.174, "highest_filled_state_shares": {"O": 0.95, "Si": 0.0, "Hf": 0.04, "Ge": 0.0, "Ti": 0.0}, "lowest_empty_state_shares": {"O": 0.22, "Si": 0.01, "Hf": 0.0, "Ge": 0.02, "Ti": 0.74}, "threshold_shift_V": 0.055, "largest_force_left_eV_per_angstrom": 0.099, "dopants": {"Ge": {"effective_coordination_number": 3.98, "oxygen_bond_angstrom": 1.748, "share_of_its_oxygens_on_Si": 0.6, "share_of_its_oxygens_on_Hf": 0.13}, "Ti": {"effective_coordination_number": 3.67, "oxygen_bond_angstrom": 1.823, "share_of_its_oxygens_on_Si": 0.29, "share_of_its_oxygens_on_Hf": 0.43}}, "Si_O_Si_bridges": 40, "oxygens_on_one_Si": 16, "O_O_bonds": 0}, "structure_from_the_learned_potentials": {"cell_angstrom": [10.5, 10.5, 29.0], "elements": "O Si O Si O O O O O O Si O Si O O O O Si O Si O O O Si O O Si O O O O Si Si Si O O Si O Si O O O O O O O Si Si Si O Si O Si Si O Si O O O O Si O Si Si O O O O O O Si O O Hf O O O O O O O Hf O O Hf O O Hf Hf Hf Hf O O O O O Hf O O O O O Hf O Hf Hf Hf O Hf O Hf Hf O O O Hf O Hf Hf O O O O Hf O O O O O O Hf O O Hf O O Hf O O Hf Hf O O O O O Ge Ti O O O O O Ti O O O Ti Ge Ge O O O Ge O O O Ti", "tags": "100011000101101101011011100110011111000111001110001001111000010000000100112112122211122211122211212112212121122112112112212212222112221121122211111111111111111111111111", "positions_angstrom": [[1.181, 2.715, 10.46], [8.499, 0.38, 6.416], [6.005, 5.307, 8.008], [9.253, 5.872, 6.951], [6.098, 2.22, 11.84], [7.034, 3.605, 9.806], [2.183, 1.842, 8.196], [8.112, 10.235, 7.859], [0.698, 2.908, 6.276], [6.24, 9.041, 9.363], [9.8, 2.844, 7.123], [9.972, 6.163, 10.771], [0.971, 1.634, 9.297], [5.594, 0.103, 7.389], [5.138, 5.102, 12.15], [8.586, 1.748, 11.144], [1.512, 9.627, 7.865], [6.788, 8.46, 10.753], [10.091, 1.973, 8.46], [9.217, 7.214, 9.794], [4.425, 4.163, 9.815], [7.318, 10.379, 5.404], [6.579, 1.081, 9.597], [3.847, 4.795, 11.196], [3.427, 7.785, 12.764], [7.854, 5.862, 6.118], [1.434, 7.113, 6.102], [10.038, 10.129, 12.302], [2.98, 8.386, 9.806], [1.994, 0.681, 5.836], [9.397, 4.352, 7.489], [0.316, 9.509, 10.996], [9.7, 1.736, 16.763], [1.385, 3.217, 11.964], [5.681, 9.171, 14.151], [8.245, 5.366, 15.779], [5.011, 2.874, 6.201], [5.503, 6.865, 5.901], [4.252, 7.87, 5.908], [7.74, 7.226, 10.413], [1.307, 8.398, 11.641], [0.933, 0.235, 10.137], [9.069, 6.907, 8.214], [4.816, 9.271, 5.193], [9.856, 8.694, 9.97], [2.897, 3.794, 12.02], [6.269, 1.911, 13.426], [2.5, 8.381, 8.257], [2.096, 2.129, 6.592], [8.59, 2.023, 6.393], [2.713, 7.669, 11.269], [5.71, 4.23, 5.62], [5.738, 3.947, 8.884], [9.649, 5.452, 12.206], [8.076, 4.974, 12.324], [7.126, 2.197, 10.59], [0.209, 4.259, 12.264], [1.685, 7.072, 7.721], [0.053, 6.23, 5.983], [9.991, 10.393, 6.11], [1.025, 9.971, 6.335], [2.918, 6.099, 10.9], [6.66, 10.376, 8.571], [6.28, 5.552, 6.407], [3.852, 8.416, 7.375], [5.303, 1.534, 5.319], [3.381, 3.003, 6.167], [5.571, 2.79, 7.745], [1.128, 8.597, 5.507], [1.271, 2.149, 13.183], [5.718, 0.02, 5.766], [2.946, 6.941, 5.416], [0.899, 0.213, 20.054], [8.18, 9.328, 18.295], [6.356, 9.248, 21.988], [2.484, 2.711, 17.969], [4.623, 5.355, 20.194], [6.354, 4.001, 21.989], [9.9, 8.333, 18.517], [8.106, 3.675, 23.8], [8.106, 8.926, 23.8], [4.604, 5.115, 22.282], [2.778, 8.15, 17.709], [8.223, 0.199, 20.129], [9.758, 1.663, 19.69], [9.855, 9.249, 21.984], [1.112, 1.232, 23.747], [8.104, 10.364, 22.274], [1.127, 4.212, 18.507], [2.795, 1.564, 19.671], [7.684, 3.966, 17.294], [9.858, 1.274, 21.793], [4.606, 1.232, 23.747], [2.852, 4.002, 21.99], [6.401, 10.362, 18.274], [10.029, 5.47, 18.013], [4.606, 10.363, 22.275], [4.735, 7.807, 19.447], [1.103, 3.673, 23.807], [7.822, 2.647, 19.125], [7.693, 7.921, 19.582], [6.355, 6.525, 21.798], [2.854, 7.779, 23.379], [5.982, 6.56, 14.268], [2.854, 2.526, 23.374], [4.196, 2.464, 16.914], [9.855, 2.528, 23.375], [1.034, 2.719, 20.011], [1.168, 9.301, 18.588], [1.1, 8.926, 23.801], [1.105, 5.113, 22.282], [9.826, 6.634, 19.638], [4.703, 2.266, 18.992], [2.857, 1.279, 21.787], [8.322, 2.348, 16.233], [3.007, 6.615, 19.57], [4.601, 3.673, 23.803], [6.34, 6.416, 19.706], [4.545, 9.416, 18.241], [9.858, 3.998, 21.988], [8.098, 1.236, 23.745], [6.404, 3.394, 14.092], [1.111, 6.485, 23.751], [1.104, 10.365, 22.274], [0.922, 6.885, 15.694], [2.86, 6.529, 21.795], [2.853, 9.253, 21.992], [9.854, 6.524, 21.797], [8.107, 6.484, 23.753], [8.136, 5.412, 20.153], [6.351, 1.313, 19.691], [6.353, 1.275, 21.788], [4.606, 8.922, 23.8], [6.356, 7.776, 23.379], [4.616, 0.048, 20.175], [0.858, 9.44, 16.568], [9.855, 7.781, 23.376], [2.661, 5.395, 18.102], [1.025, 5.36, 20.178], [6.353, 2.527, 23.372], [8.107, 5.114, 22.28], [4.605, 6.482, 23.757], [10.145, 2.837, 17.897], [3.053, 9.405, 14.857], [5.308, 8.109, 16.763], [0.467, 4.137, 15.273], [4.53, 10.29, 14.889], [6.54, 4.975, 13.264], [1.364, 7.809, 19.888], [7.916, 8.28, 16.579], [4.645, 0.478, 16.5], [2.989, 2.77, 15.351], [7.441, 9.629, 11.638], [1.999, 8.325, 15.978], [2.834, 0.066, 18.369], [9.54, 0.485, 17.864], [7.632, 1.01, 13.642], [6.661, 7.076, 16.276], [1.339, 2.645, 14.869], [5.105, 7.801, 13.255], [0.35, 1.439, 15.68], [6.655, 5.881, 17.751], [5.632, 7.774, 11.609], [8.483, 0.37, 12.255], [5.871, 3.488, 16.837], [4.916, 1.214, 13.941], [9.865, 6.28, 13.582], [10.087, 5.721, 15.322]]}, "structure_after_r2SCAN": {"cell_angstrom": [10.5, 10.5, 29.0], "elements": "O Si O Si O O O O O O Si O Si O O O O Si O Si O O O Si O O Si O O O O Si Si Si O O Si O Si O O O O O O O Si Si Si O Si O Si Si O Si O O O O Si O Si Si O O O O O O Si O O Hf O O O O O O O Hf O O Hf O O Hf Hf Hf Hf O O O O O Hf O O O O O Hf O Hf Hf Hf O Hf O Hf Hf O O O Hf O Hf Hf O O O O Hf O O O O O O Hf O O Hf O O Hf O O Hf Hf O O O O O Ge Ti O O O O O Ti O O O Ti Ge Ge O O O Ge O O O Ti", "tags": "100011000101101101011011100110011111000111001110001001111000010000000100112112122211122211122211212112212121122112112112212212222112221121122211111111111111111111111111", "positions_angstrom": [[1.161, 2.781, 10.431], [8.499, 0.38, 6.416], [6.005, 5.307, 8.008], [9.253, 5.872, 6.951], [6.093, 2.229, 11.821], [7.049, 3.61, 9.783], [2.183, 1.842, 8.196], [8.112, 10.235, 7.859], [0.698, 2.908, 6.276], [6.234, 9.054, 9.373], [9.8, 2.844, 7.123], [9.958, 6.185, 10.681], [0.971, 1.661, 9.302], [5.594, 0.103, 7.389], [5.176, 5.151, 12.208], [8.588, 1.775, 11.151], [1.512, 9.627, 7.865], [6.763, 8.507, 10.783], [10.091, 1.973, 8.46], [9.182, 7.271, 9.775], [4.457, 4.195, 9.847], [7.318, 10.379, 5.404], [6.597, 1.089, 9.588], [3.898, 4.826, 11.244], [3.338, 7.903, 12.75], [7.854, 5.862, 6.118], [1.434, 7.113, 6.102], [10.003, 10.143, 12.302], [2.973, 8.396, 9.802], [1.994, 0.681, 5.836], [9.397, 4.352, 7.489], [0.271, 9.544, 10.981], [9.43, 1.937, 16.662], [1.379, 3.299, 11.927], [5.474, 9.36, 14.142], [8.001, 5.521, 15.523], [5.011, 2.874, 6.201], [5.503, 6.865, 5.901], [4.252, 7.87, 5.908], [7.728, 7.278, 10.449], [1.238, 8.389, 11.576], [0.931, 0.271, 10.152], [9.069, 6.907, 8.214], [4.816, 9.271, 5.193], [9.802, 8.76, 9.938], [2.915, 3.807, 12.015], [6.256, 1.998, 13.417], [2.5, 8.381, 8.257], [2.096, 2.129, 6.592], [8.59, 2.023, 6.393], [2.67, 7.69, 11.258], [5.71, 4.23, 5.62], [5.738, 3.947, 8.884], [9.625, 5.526, 12.13], [8.074, 4.999, 12.308], [7.13, 2.212, 10.581], [0.263, 4.41, 12.237], [1.685, 7.072, 7.721], [0.053, 6.23, 5.983], [9.991, 10.393, 6.11], [1.025, 9.971, 6.335], [2.95, 6.124, 10.943], [6.66, 10.376, 8.571], [6.28, 5.552, 6.407], [3.852, 8.416, 7.375], [5.303, 1.534, 5.319], [3.381, 3.003, 6.167], [5.571, 2.79, 7.745], [1.128, 8.597, 5.507], [1.147, 2.241, 13.136], [5.718, 0.02, 5.766], [2.946, 6.941, 5.416], [0.55, 0.524, 19.944], [7.854, 9.583, 18.199], [5.999, 9.575, 21.894], [2.232, 3.074, 17.911], [4.263, 5.656, 20.089], [5.996, 4.328, 21.896], [9.567, 8.555, 18.437], [7.749, 4.002, 23.706], [7.748, 9.254, 23.707], [4.246, 5.443, 22.189], [2.456, 8.475, 17.586], [7.896, 0.5, 20.038], [9.467, 1.935, 19.602], [9.497, 9.577, 21.891], [0.755, 1.56, 23.654], [7.747, 10.691, 22.181], [0.788, 4.503, 18.413], [2.468, 1.877, 19.571], [7.471, 4.233, 17.184], [9.5, 1.602, 21.7], [4.249, 1.56, 23.653], [2.495, 4.33, 21.896], [6.084, 10.623, 18.208], [9.537, 5.608, 17.955], [4.249, 10.69, 22.182], [4.39, 8.11, 19.364], [0.746, 4.0, 23.714], [7.527, 2.927, 18.995], [7.348, 8.197, 19.493], [5.998, 6.853, 21.704], [2.497, 8.106, 23.286], [5.838, 6.736, 14.282], [2.497, 2.853, 23.281], [3.96, 2.743, 16.844], [9.498, 2.856, 23.282], [0.712, 3.045, 19.941], [0.811, 9.599, 18.457], [0.743, 9.253, 23.708], [0.748, 5.441, 22.189], [9.407, 6.873, 19.547], [4.415, 2.538, 18.885], [2.5, 1.606, 21.694], [8.053, 2.563, 16.157], [2.646, 6.94, 19.476], [4.243, 4.0, 23.71], [5.97, 6.704, 19.6], [4.197, 9.739, 18.177], [9.501, 4.325, 21.895], [7.74, 1.563, 23.651], [6.431, 3.49, 14.053], [0.754, 6.813, 23.658], [0.746, 10.693, 22.181], [0.66, 7.067, 15.659], [2.502, 6.856, 21.702], [2.496, 9.581, 21.899], [9.497, 6.852, 21.704], [7.749, 6.812, 23.66], [7.753, 5.701, 20.085], [6.06, 1.6, 19.6], [5.996, 1.603, 21.695], [4.249, 9.25, 23.707], [5.998, 8.104, 23.286], [4.271, 0.365, 20.076], [0.501, 9.643, 16.413], [9.498, 8.108, 23.283], [2.244, 5.76, 17.989], [0.648, 5.698, 20.065], [5.996, 2.855, 23.279], [7.75, 5.442, 22.186], [4.248, 6.81, 23.664], [9.911, 3.025, 17.785], [2.798, 9.675, 14.765], [4.994, 8.376, 16.718], [0.226, 4.318, 15.172], [4.308, 10.5, 14.84], [6.594, 5.11, 13.355], [1.09, 8.194, 19.806], [7.616, 8.563, 16.481], [4.345, 0.722, 16.447], [2.744, 2.985, 15.285], [7.396, 9.68, 11.674], [1.701, 8.576, 15.86], [2.475, 0.384, 18.269], [9.264, 0.689, 17.77], [7.602, 1.072, 13.656], [6.341, 7.368, 16.212], [1.104, 2.82, 14.796], [5.001, 7.948, 13.252], [0.081, 1.634, 15.582], [6.424, 6.15, 17.652], [5.591, 7.841, 11.634], [8.458, 0.414, 12.276], [5.628, 3.77, 16.741], [4.858, 1.41, 13.953], [9.789, 6.478, 13.431], [9.867, 5.914, 15.171]]}, "run_times": ["melt and quench of 2 cells with the learned potential PET-MAD, 64 runs (168 atoms): 2,103 to 5,665 s each on 4 vCPUs (AMD EPYC, Intel Xeon).", "r²SCAN relaxation, 126 runs (168 atoms): 106 to 608 s each on 16 vCPUs (AMD EPYC, Intel Xeon).", "HSE06 single point, 4 runs (168 atoms): 455 to 755 s each on 16 vCPUs (AMD EPYC)."]}